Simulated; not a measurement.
{"formula": "ScHfSi2", "space_group": "Amm2", "property": "orbital make-up of the electronic states", "method": {"name": "r²SCAN, with Löwdin's projections of the states", "program": "our DFT code", "known_error": "In our tests on 61 crystals, our DFT code and VASP agreed within 0.05 eV on a centre and 1 point on a share nine times in ten, but another choice of orbitals often changes a share by 10 to 60% of itself, and typically moves a centre by 0.1 eV, or by 0.3 for an early metal's d and 0.7 for a metal's p."}, "notes": ["Our DFT code projects the states on free atoms' orbitals, made orthogonal by Löwdin's method, and our own script averages over energy, so counts and shares are approximate.", "A shell's centre is the mean energy of the middle 80% of its filled states, over all its element's atoms, and its marks are the means around their 10% and 90% points. Its count includes its share of the bonds, so a formally empty shell has one too.", "Energies are from the Fermi level, and states are counted down to −17 eV. A shell may have gaps between its marks, so its centre is a mean and needn't be a level. Weight in a distant band can pull a mark far out, and the centre too.", "Densities of states are of both spins, and are converged to about 5%, except beside narrow peaks and in dips. Those at the Fermi level are averaged over about 0.1 eV, so beside a steep edge they take in its tail.", "The rest of the states lies in shells that aren't named, such as most elements' outer s, or in no orbital, as between the atoms. Most metals' empty p shells aren't projected on, so their neighbours' counts and shares take in part of that weight.", "The d shell of Sc is wide enough to take in part of the neighbours' states, so its weight in the filled states and at the Fermi level can be too high.", "These states are calculated without spin–orbit coupling, which would split Hf 5d."], "values": {"filled_shells": {"Sc 3d": {"electrons_per_atom": 2.0, "centre_eV": -2.0, "lower_mark_eV": -6.2, "upper_mark_eV": -0.3}, "Hf 5d": {"electrons_per_atom": 3.3, "centre_eV": -2.45, "lower_mark_eV": -6.9, "upper_mark_eV": -0.4}, "Si 3p": {"electrons_per_atom": 3.0, "centre_eV": -3.67, "lower_mark_eV": -7.5, "upper_mark_eV": -1.5}}, "states_at_the_fermi_level_per_eV_per_atom": 0.37, "mean_states_per_eV_per_atom_in_ranges_from_the_fermi_level": {"−1.5 to 0 eV": 0.5, "−0.3 to 0 eV": 0.41, "0 to 0.3 eV": 0.39, "0 to 1.5 eV": 0.42}, "shares_at_the_fermi_level_percent": {"Hf 5d": 43, "Sc 3d": 37, "Si 3p": 11, "the rest": 9}, "states_at_the_fermi_level_per_eV_per_atom_of_its_element": {"Sc 3d": 0.55, "Hf 5d": 0.63, "Si 3p": 0.081}}, "structure": {"cell": {"a": 3.701, "b": 3.821, "c": 9.835}, "sites": [["Sc", "2a", 0, 0, 0], ["Hf", "2b", 0.5, 0, 0.283], ["Si", "2a", 0, 0, 0.7245], ["Si", "2b", 0.5, 0, 0.5618]], "relaxed_in": "r²SCAN", "starting_structure": "a calculated one from the Materials Project"}, "ground_state": {"method": "r²SCAN", "program": "our DFT code", "energy_above_hull_meV_per_atom": 16, "magnetic_order": "none"}, "notes_on_the_results": {"notes": ["Within 1.5 eV of the Fermi level the density of states, per eV and atom and averaged over about 0.1 eV, is highest (0.59) at −1.45 eV. It stays above half of that from −1.93 to +0.53 eV, which reaches beyond those 1.5 eV. Within 1.5 eV of the Fermi level it is lowest (0.24) at +0.70 eV."]}, "run_times": {"this_property": ["Our DFT code, r²SCAN single point with density of states (4 atoms, 10×10×10 k-mesh, 18×18×18 k-mesh for the density of states): 19 s on 16 vCPUs (AMD EPYC)."]}}